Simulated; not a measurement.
{"formula": "B2P2N2Br4Cl6", "space_group": "Cmce", "property": "refractive index and optical absorption", "method": {"name": "r²SCAN+rVV10 by independent particles, moved to HSE06's gap, without excitons, local fields, phonons or spin–orbit coupling", "program": "dft", "known_error": "In our tests on three crystals of molecules or rare-gas atoms the refractive index was 6 to 9% too high, partly because their relaxed cells are denser than the measured ones."}, "notes": ["The onsets rest on HSE06's gap, which is too narrow in such crystals, and leave out excitons, which lower a real edge and so take back much of that error, or reverse it. In our two tests, that gap lay 0.3 and 0.4 eV above the measured edge of absorption.", "The remaining notes are on the crystal's structure and ground state.", "In a crystal of molecules, the gap in r²SCAN+rVV10 was typically 35 to 45% narrower than by G₀W₀ in our tests."], "caution": "Some of these results are doubtful; see the notes after them.", "values": {"refractive_index_at_long_wavelengths": 1.78, "electronic_permittivity": 3.18, "refractive_index_at_589_nm": 1.82, "refractive_index_at_589_nm_by_polarisation": {"along a": 1.84, "along b": 1.84, "along c": 1.76}, "birefringence_at_long_wavelengths": 0.078, "birefringence_at_589_nm": 0.082, "abbe_number": 34, "onset_of_direct_absorption_at_1_per_μm_eV": 4.54, "onset_above_band_gap_eV": 0.09, "onset_of_direct_absorption_at_10_per_μm_eV": 4.74, "direct_absorption_at_589_nm_per_μm": 0, "efficiency_of_an_ideal_solar_cell_0.5_μm_thick_by_direct_absorption_percent": 0.0}, "structure": {"cell": {"a": 13.199, "b": 11.894, "c": 10.058}, "sites": [["B", "8d", 0.0823, 0, 0], ["P", "8f", 0, 0.0018, 0.2618], ["N", "8f", 0, 0.0156, 0.1071], ["Br", "16g", 0.17, 0.1373, 0.9714], ["Cl", "8f", 0, 0.1544, 0.667], ["Cl", "16g", 0.1215, 0.0726, 0.3388]], "relaxed_in": "r²SCAN+rVV10", "starting_structure": "a measured one from the Crystallography Open Database"}, "ground_state": {"method": "r²SCAN+rVV10", "program": "dft", "energy_above_hull_meV_per_atom": 53, "magnetic_order": "none"}, "notes_on_the_results": {"notes": ["Every transition is moved up by 0.89 eV, which makes the least direct gap 4.52 eV, as in HSE06. The band gap in HSE06 is 4.45 eV, and without phonons nothing is absorbed between the two.", "The transition across r²SCAN+rVV10's least direct gap, at Γ, is forbidden or nearly so: its Kane energy 2|p|²/m is under 0.01 eV. The first transition at that point whose mean Kane energy is 1 eV or more lies 1.81 eV higher.", "The polarisations' onsets lie close together: their spread, from where one reaches 1 per μm to where all do, is 0.02 eV.", "Up to 12 eV, the mean ε₂, smoothed by 0.1 eV, has 5 peaks, of which the lowest in energy and the most prominent are 0.79 at 4.8 eV, 2.8 at 7.4 eV, 4.6 at 9.8 eV and 5.3 at 10.7 eV.", "Spin–orbit coupling, which is left out, narrows the band gap by 0.06 eV, and may move the onsets by as much."]}, "run_times": {"this_property": ["HSE06 single point with band energies (32 atoms, 8 k-points, bands at 4 k-points): 27 s on 32 vCPUs (Intel Xeon).", "r²SCAN+rVV10 single point with independent-particle optics (32 atoms, 32 k-points, 240 bands, k·p interpolation between the k-points): 40 s on 16 vCPUs (AMD EPYC).", "r²SCAN+rVV10 single point with independent-particle optics (32 atoms, 32 k-points, 1 k-point for the optics, 72 empty bands): 23 s on 16 vCPUs (AMD EPYC).", "Together these used 31 vCPU-minutes."]}}